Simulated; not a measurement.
{"formula": "GaCrWO6", "space_group": "P4_2nm", "property": "effective masses", "method": {"name": "r²SCAN+U without spin–orbit coupling or phonons, as the bare bands' conductivity masses, averaged over each edge's carriers at 300 K", "program": "The DFT code and BoltzTraP2 26.3.1"}, "notes": ["A carrier's mass is the harmonic mean over directions.", "The distance to the next band is the least at one k-point, among the states within 0.1 eV of the edge.", "Spin–orbit coupling on its heavy atoms can change the masses markedly.", "The moments are held in their order, which a real crystal may have lost at 300 K. Another order, even of nearly the same energy, can halve or double a heavy mass.", "These masses can depend strongly on the U, and with the same U two codes differed by a quarter in one of our tests. Real carriers in such a crystal may hop as small polarons, which are left out.", "The remaining notes are on the crystal's structure and ground state.", "In our tests on oxides, the gap in r²SCAN with a U missed measured ones by 0.5 eV on average, and was about as often too wide as too narrow.", "r²SCAN+U can choose the wrong magnetic order, or give one to a crystal that really has none."], "caution": "Some of these results are doubtful; see the notes after them.", "values": {"electron_mass_mₑ": 2.4, "electron_masses_by_direction_mₑ": {"in the ab plane": 2.6, "along c": 2.1}, "electron_density_of_states_mass_mₑ": 3.3, "effective_density_of_conduction_states_at_300_K_per_cm3": 1.5e+20, "distance_to_the_next_conduction_band_of_its_spin_eV": 0.06, "hole_mass_mₑ": 6.9, "hole_masses_by_direction_mₑ": {"in the ab plane": 5.3, "along c": 17}, "hole_density_of_states_mass_mₑ": 11, "effective_density_of_valence_states_at_300_K_per_cm3": 8.8e+20, "distance_to_the_next_valence_band_of_its_spin_eV": 0.0}, "structure": {"cell": {"a": 4.581, "c": 8.903}, "sites": [["Ga", "2a", 0, 0, 0], ["Cr", "2a", 0, 0, 0.3296], ["W", "2a", 0, 0, 0.6637], ["O", "4c", 0.1945, 0.1945, 0.8259], ["O", "4c", 0.1959, 0.1959, 0.5044], ["O", "4c", 0.2007, 0.2007, 0.1639]], "relaxed_in": "r²SCAN+U (U = 1 eV on Cr and 3 eV on W)", "starting_structure": "a calculated one from the Alexandria database"}, "ground_state": {"method": "r²SCAN+U", "program": "dft", "energy_above_hull_meV_per_atom": 17, "magnetic_order": "antiferromagnetic"}, "notes_on_the_results": {"notes": ["The magnetic cell is twice as large as the crystal's primitive cell. That folds the bands, so the next band can be the same one, brought from another wavevector."], "on_the_method": {"known_error": "We have no test on magnets or on bands as narrow as its holes', whose masses depend strongly on the functional and the U, and whose real carriers often hop as small polarons."}}, "run_times": {"this_property": ["r²SCAN+U single point with band energies, 5 runs (36 atoms, 128 k-points, spin-polarised): from 43 s (bands at 20 k-points) to 4.6 min (bands at 320 k-points) on 16 vCPUs (AMD EPYC), summing to 14 min.", "BoltzTraP2, band interpolation and Boltzmann transport (36 atoms, 18 bands, 253 irreducible k-points): 8 s on 4 vCPUs (AMD EPYC).", "Together these used 3.7 vCPU-hours."]}}